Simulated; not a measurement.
{"material": "amorphous GeO₂ on GaN", "family": "amorphous insulators on GaN and silicon carbide", "design": {"channel": "GaN", "host": "Ge", "guest": null, "share": 0.3, "nitrogen": 0}, "what": "one periodic stack of amorphous GeO₂ and GaN(0001), with two interfaces", "formula": "Ga120Ge40H18N120O89", "method": "Quenched from the melt with the learned potential PET-MAD, and partly relaxed in r²SCAN with the channel's inner planes held. The barriers use this stack's line-up, HSE06 edges for the channel, and dielectric-dependent PBE0 edges for the vibrating glass. The channel is two mirrored halves, whose backs are capped with hydrogen and face each other across a gap.", "check_against_measurements": {"summary": "Barriers for holes were compared with 18 photoemission values from three groups, mostly of simple oxides on GaN. A change of insulator within one group's values was 0.63 eV off, against 1.03 eV for predicting no change, but among the metal oxides alone it was hardly better than predicting no change. Barriers for electrons failed the same check (1.6 eV off, no better than no change), and oxynitrides, the interface's own dipole and the other properties are unchecked.", "properties": {"barrier for holes": {"bar": "missed, with an error in a change of 0.63 eV, where 0.5 was allowed and predicting no change gives 1.03", "least_change_taken_as_resolved": "0.65 eV"}}, "failed": {"barrier for electrons": "an error in a change of 1.63 eV, against a bar of 0.50 and 1.60 for predicting no change"}}, "known_limit": "Against 12 measured cases on GaN and SiC, ten of this method's conduction edges were within about 0.8 eV, as often high as low. MgO's was about 3 eV too low, and that of an oxide of Al and Ti 1.5 eV too high. So a change in the barrier for electrons between insulators was no better than predicting none.", "caveats": ["By our own rule, a cell is partly crystallised if its cations' strongest Bragg peak is over half a perfect crystal's. Glassy ones have 0.15 to 0.4 of it, and some lie between.", "The hybrid's gaps of these glasses can miss those of real films by about 2 eV either way. Silica's is 9.9 eV against a measured 8.9 (Afanas'ev and Stesmans, 2000), and MgO's barriers on GaN are 2.3 eV for holes and 0.1 for electrons, against a measured 1.2 and 2.8 (Supardan and colleagues, 2019)."], "quench_ps": 14.1, "partly_crystallised": false, "strongest_bragg_peak_of_the_cations": 0.233, "barriers_ev": {"electrons": 1.48, "holes": 2.011}, "r2scan_gap_at_one_k_point_ev": 2.155, "largest_force_left_ev_angstrom": 0.113, "structure_from_learned_potential": {"lattice_angstrom": [[9.567, 5.524, 0.0], [-9.567, 5.524, 0.0], [0.0, 0.0, 48.238]], "sites_fractional": [["Ga", 0.0055, 0.5016, 0.5803], ["Ga", 0.1729, 0.8397, 0.5791], ["Ga", 0.9982, 0.9963, 0.5817], ["Ga", 0.1676, 0.3338, 0.5844], ["Ga", 0.3373, 0.6734, 0.5826], ["Ga", 0.342, 0.1753, 0.5827], ["Ga", 0.5071, 0.5053, 0.5809], ["Ga", 0.6705, 0.8375, 0.5779], ["Ga", 0.5071, 0.0048, 0.5822], ["Ga", 0.672, 0.3389, 0.5816], ["Ga", 0.8431, 0.67, 0.5794], ["Ga", 0.8391, 0.1717, 0.5808], ["N", 0.1711, 0.6706, 0.5681], ["N", 0.3435, 0.0093, 0.5686], ["N", 0.1684, 0.1668, 0.5704], ["N", 0.3364, 0.5026, 0.5704], ["N", 0.5015, 0.8363, 0.5674], ["N", 0.5074, 0.3407, 0.5678], ["N", 0.674, 0.6704, 0.5682], ["N", 0.8365, 0.004, 0.5669], ["N", 0.6713, 0.1729, 0.5684], ["N", 0.8381, 0.5022, 0.5673], ["N", 0.0038, 0.8359, 0.5665], ["N", 0.0063, 0.3356, 0.568], ["Ga", 0.1673, 0.667, 0.5277], ["Ga", 0.3358, 0.0023, 0.528], ["Ga", 0.1668, 0.1668, 0.529], ["Ga", 0.3329, 0.5, 0.5288], ["Ga", 0.4991, 0.8338, 0.5275], ["Ga", 0.5011, 0.334, 0.5277], ["Ga", 0.6675, 0.6667, 0.5273], ["Ga", 0.8344, 0.0011, 0.5272], ["Ga", 0.6671, 0.1674, 0.5281], ["Ga", 0.8336, 0.4996, 0.5273], ["Ga", 0.0003, 0.8341, 0.5269], ["Ga", 0.0009, 0.3331, 0.5279], ["N", 0.0, 0.5, 0.5145], ["N", 0.1667, 0.8333, 0.5145], ["N", 0.0, 0.0, 0.5145], ["N", 0.1667, 0.3333, 0.5145], ["N", 0.3333, 0.6667, 0.5145], ["N", 0.3333, 0.1667, 0.5145], ["N", 0.5, 0.5, 0.5145], ["N", 0.6667, 0.8333, 0.5145], ["N", 0.5, 0.0, 0.5145], ["N", 0.6667, 0.3333, 0.5145], ["N", 0.8333, 0.6667, 0.5145], ["N", 0.8333, 0.1667, 0.5145], ["Ga", 0.0, 0.5, 0.474], ["Ga", 0.1667, 0.8333, 0.474], ["Ga", 0.0, 0.0, 0.474], ["Ga", 0.1667, 0.3333, 0.474], ["Ga", 0.3333, 0.6667, 0.474], ["Ga", 0.3333, 0.1667, 0.474], ["Ga", 0.5, 0.5, 0.474], ["Ga", 0.6667, 0.8333, 0.474], ["Ga", 0.5, 0.0, 0.474], ["Ga", 0.6667, 0.3333, 0.474], ["Ga", 0.8333, 0.6667, 0.474], ["Ga", 0.8333, 0.1667, 0.474], ["N", 0.1667, 0.6667, 0.4607], ["N", 0.3333, 1.0, 0.4607], ["N", 0.1667, 0.1667, 0.4607], ["N", 0.3333, 0.5, 0.4607], ["N", 0.5, 0.8333, 0.4607], ["N", 0.5, 0.3333, 0.4607], ["N", 0.6667, 0.6667, 0.4607], ["N", 0.8333, 1.0, 0.4607], ["N", 0.6667, 0.1667, 0.4607], ["N", 0.8333, 0.5, 0.4607], ["N", 0.0, 0.8333, 0.4607], ["N", 1.0, 0.3333, 0.4607], ["Ga", 0.1667, 0.6667, 0.4201], ["Ga", 0.3333, 1.0, 0.4201], ["Ga", 0.1667, 0.1667, 0.4201], ["Ga", 0.3333, 0.5, 0.4201], ["Ga", 0.5, 0.8333, 0.4201], ["Ga", 0.5, 0.3333, 0.4201], ["Ga", 0.6667, 0.6667, 0.4201], ["Ga", 0.8333, 1.0, 0.4201], ["Ga", 0.6667, 0.1667, 0.4201], ["Ga", 0.8333, 0.5, 0.4201], ["Ga", 0.0, 0.8333, 0.4201], ["Ga", 1.0, 0.3333, 0.4201], ["N", 0.0, 0.5, 0.4069], ["N", 0.1667, 0.8333, 0.4069], ["N", 0.0, 0.0, 0.4069], ["N", 0.1667, 0.3333, 0.4069], ["N", 0.3333, 0.6667, 0.4069], ["N", 0.3333, 0.1667, 0.4069], ["N", 0.5, 0.5, 0.4069], ["N", 0.6667, 0.8333, 0.4069], ["N", 0.5, 0.0, 0.4069], ["N", 0.6667, 0.3333, 0.4069], ["N", 0.8333, 0.6667, 0.4069], ["N", 0.8333, 0.1667, 0.4069], ["Ga", 0.0, 0.5, 0.3663], ["Ga", 0.1667, 0.8333, 0.3663], ["Ga", 0.0, 0.0, 0.3663], ["Ga", 0.1667, 0.3333, 0.3663], ["Ga", 0.3333, 0.6667, 0.3663], ["Ga", 0.3333, 0.1667, 0.3663], ["Ga", 0.5, 0.5, 0.3663], ["Ga", 0.6667, 0.8333, 0.3663], ["Ga", 0.5, 0.0, 0.3663], ["Ga", 0.6667, 0.3333, 0.3663], ["Ga", 0.8333, 0.6667, 0.3663], ["Ga", 0.8333, 0.1667, 0.3663], ["N", 0.1667, 0.6667, 0.353], ["N", 0.3333, 1.0, 0.353], ["N", 0.1667, 0.1667, 0.353], ["N", 0.3333, 0.5, 0.353], ["N", 0.5, 0.8333, 0.353], ["N", 0.5, 0.3333, 0.353], ["N", 0.6667, 0.6667, 0.353], ["N", 0.8333, 1.0, 0.353], ["N", 0.6667, 0.1667, 0.353], ["N", 0.8333, 0.5, 0.353], ["N", 0.0, 0.8333, 0.353], ["N", 1.0, 0.3333, 0.353], ["H", 0.3333, 1.0, 0.3319], ["H", 0.1667, 0.1667, 0.3319], ["H", 0.3333, 0.5, 0.3319], ["H", 0.5, 0.8333, 0.3319], ["H", 0.6667, 0.6667, 0.3319], ["H", 0.6667, 0.1667, 0.3319], ["H", 0.8333, 0.5, 0.3319], ["H", 0.0, 0.8333, 0.3319], ["H", 1.0, 0.3333, 0.3319], ["Ga", 0.999, 0.4995, 0.0012], ["Ga", 0.1696, 0.8333, 0.0022], ["Ga", 0.9966, 0.9946, 0.9995], ["Ga", 0.161, 0.3309, 0.998], ["Ga", 0.3323, 0.6652, 0.0039], ["Ga", 0.3289, 0.1635, 0.0002], ["Ga", 0.4957, 0.4962, 0.0008], ["Ga", 0.6617, 0.8298, 0.9984], ["Ga", 0.5017, 0.0006, 0.0008], ["Ga", 0.6643, 0.334, 0.9981], ["Ga", 0.8302, 0.6642, 0.9992], ["Ga", 0.8328, 0.166, 0.9988], ["N", 0.1659, 0.666, 0.0148], ["N", 0.3333, 0.9992, 0.0145], ["N", 0.1613, 0.1643, 0.0125], ["N", 0.3276, 0.4948, 0.0139], ["N", 0.4998, 0.8332, 0.0141], ["N", 0.4971, 0.3303, 0.0129], ["N", 0.6659, 0.6651, 0.0129], ["N", 0.8289, 0.9955, 0.0123], ["N", 0.6681, 0.1701, 0.0125], ["N", 0.8307, 0.4996, 0.0126], ["N", 0.9987, 0.8277, 0.0129], ["N", 0.9974, 0.3327, 0.0134], ["Ga", 0.1663, 0.6665, 0.0548], ["Ga", 0.3338, 0.0003, 0.0543], ["Ga", 0.166, 0.1667, 0.0531], ["Ga", 0.332, 0.498, 0.054], ["Ga", 0.5011, 0.8342, 0.0542], ["Ga", 0.5, 0.3327, 0.0534], ["Ga", 0.6669, 0.667, 0.0534], ["Ga", 0.8325, 0.9994, 0.053], ["Ga", 0.6677, 0.168, 0.0531], ["Ga", 0.8325, 0.4998, 0.0534], ["Ga", 0.9994, 0.8325, 0.0537], ["Ga", 0.9999, 0.3328, 0.0535], ["N", 0.0, 0.5, 0.0671], ["N", 0.1667, 0.8333, 0.0671], ["N", 0.0, 0.0, 0.0671], ["N", 0.1667, 0.3333, 0.0671], ["N", 0.3333, 0.6667, 0.0671], ["N", 0.3333, 0.1667, 0.0671], ["N", 0.5, 0.5, 0.0671], ["N", 0.6667, 0.8333, 0.0671], ["N", 0.5, 0.0, 0.0671], ["N", 0.6667, 0.3333, 0.0671], ["N", 0.8333, 0.6667, 0.0671], ["N", 0.8333, 0.1667, 0.0671], ["Ga", 0.0, 0.5, 0.1077], ["Ga", 0.1667, 0.8333, 0.1077], ["Ga", 0.0, 0.0, 0.1077], ["Ga", 0.1667, 0.3333, 0.1077], ["Ga", 0.3333, 0.6667, 0.1077], ["Ga", 0.3333, 0.1667, 0.1077], ["Ga", 0.5, 0.5, 0.1077], ["Ga", 0.6667, 0.8333, 0.1077], ["Ga", 0.5, 0.0, 0.1077], ["Ga", 0.6667, 0.3333, 0.1077], ["Ga", 0.8333, 0.6667, 0.1077], ["Ga", 0.8333, 0.1667, 0.1077], ["N", 0.1667, 0.6667, 0.121], ["N", 0.3333, 1.0, 0.121], ["N", 0.1667, 0.1667, 0.121], ["N", 0.3333, 0.5, 0.121], ["N", 0.5, 0.8333, 0.121], ["N", 0.5, 0.3333, 0.121], ["N", 0.6667, 0.6667, 0.121], ["N", 0.8333, 1.0, 0.121], ["N", 0.6667, 0.1667, 0.121], ["N", 0.8333, 0.5, 0.121], ["N", 0.0, 0.8333, 0.121], ["N", 1.0, 0.3333, 0.121], ["Ga", 0.1667, 0.6667, 0.1615], ["Ga", 0.3333, 1.0, 0.1615], ["Ga", 0.1667, 0.1667, 0.1615], ["Ga", 0.3333, 0.5, 0.1615], ["Ga", 0.5, 0.8333, 0.1615], ["Ga", 0.5, 0.3333, 0.1615], ["Ga", 0.6667, 0.6667, 0.1615], ["Ga", 0.8333, 1.0, 0.1615], ["Ga", 0.6667, 0.1667, 0.1615], ["Ga", 0.8333, 0.5, 0.1615], ["Ga", 0.0, 0.8333, 0.1615], ["Ga", 1.0, 0.3333, 0.1615], ["N", 0.0, 0.5, 0.1748], ["N", 0.1667, 0.8333, 0.1748], ["N", 0.0, 0.0, 0.1748], ["N", 0.1667, 0.3333, 0.1748], ["N", 0.3333, 0.6667, 0.1748], ["N", 0.3333, 0.1667, 0.1748], ["N", 0.5, 0.5, 0.1748], ["N", 0.6667, 0.8333, 0.1748], ["N", 0.5, 0.0, 0.1748], ["N", 0.6667, 0.3333, 0.1748], ["N", 0.8333, 0.6667, 0.1748], ["N", 0.8333, 0.1667, 0.1748], ["Ga", 0.0, 0.5, 0.2154], ["Ga", 0.1667, 0.8333, 0.2154], ["Ga", 0.0, 0.0, 0.2154], ["Ga", 0.1667, 0.3333, 0.2154], ["Ga", 0.3333, 0.6667, 0.2154], ["Ga", 0.3333, 0.1667, 0.2154], ["Ga", 0.5, 0.5, 0.2154], ["Ga", 0.6667, 0.8333, 0.2154], ["Ga", 0.5, 0.0, 0.2154], ["Ga", 0.6667, 0.3333, 0.2154], ["Ga", 0.8333, 0.6667, 0.2154], ["Ga", 0.8333, 0.1667, 0.2154], ["N", 0.1667, 0.6667, 0.2286], ["N", 0.3333, 1.0, 0.2286], ["N", 0.1667, 0.1667, 0.2286], ["N", 0.3333, 0.5, 0.2286], ["N", 0.5, 0.8333, 0.2286], ["N", 0.5, 0.3333, 0.2286], ["N", 0.6667, 0.6667, 0.2286], ["N", 0.8333, 1.0, 0.2286], ["N", 0.6667, 0.1667, 0.2286], ["N", 0.8333, 0.5, 0.2286], ["N", 0.0, 0.8333, 0.2286], ["N", 1.0, 0.3333, 0.2286], ["H", 0.3333, 1.0, 0.2498], ["H", 0.1667, 0.1667, 0.2498], ["H", 0.3333, 0.5, 0.2498], ["H", 0.5, 0.8333, 0.2498], ["H", 0.6667, 0.6667, 0.2498], ["H", 0.6667, 0.1667, 0.2498], ["H", 0.8333, 0.5, 0.2498], ["H", 0.0, 0.8333, 0.2498], ["H", 1.0, 0.3333, 0.2498], ["O", 0.2598, 0.9328, 0.8022], ["O", 0.1569, 0.6367, 0.9139], ["O", 0.7007, 0.4857, 0.8581], ["Ge", 0.551, 0.7387, 0.7977], ["Ge", 0.3549, 0.0114, 0.9501], ["Ge", 0.7934, 0.0202, 0.834], ["Ge", 0.0767, 0.8601, 0.8817], ["O", 0.4789, 0.5027, 0.9634], ["O", 0.1341, 0.3271, 0.6217], ["O", 0.1893, 0.5256, 0.6678], ["Ge", 0.6829, 0.0106, 0.6319], ["Ge", 0.4626, 0.7052, 0.8854], ["O", 0.829, 0.1504, 0.6184], ["Ge", 0.0354, 0.5877, 0.7955], ["O", 0.8968, 0.5108, 0.6688], ["O", 0.5325, 0.0068, 0.6203], ["O", 0.0134, 0.2085, 0.7778], ["Ge", 0.9072, 0.8184, 0.64], ["Ge", 0.7081, 0.212, 0.722], ["O", 0.853, 0.3267, 0.7452], ["O", 0.3613, 0.0444, 0.7087], ["O", 0.243, 0.1862, 0.8054], ["O", 0.8246, 0.1446, 0.7118], ["O", 0.9711, 0.0934, 0.8283], ["O", 0.4214, 0.4135, 0.8633], ["Ge", 0.1194, 0.7433, 0.7384], ["O", 0.815, 0.8444, 0.9126], ["O", 0.9719, 0.4905, 0.8681], ["O", 0.0014, 0.1276, 0.9172], ["O", 0.6318, 0.1521, 0.6847], ["O", 0.8741, 0.6635, 0.6191], ["O", 0.0207, 0.5399, 0.9639], ["Ge", 0.4571, 0.0327, 0.6812], ["O", 0.9059, 0.9532, 0.6939], ["Ge", 0.8797, 0.5605, 0.8512], ["Ge", 0.3453, 0.7125, 0.6554], ["O", 0.142, 0.3312, 0.9603], ["O", 0.1859, 0.378, 0.8271], ["O", 0.4734, 0.5793, 0.8152], ["O", 0.4712, 0.6639, 0.6642], ["O", 0.5825, 0.0666, 0.7423], ["O", 0.1601, 0.8895, 0.6141], ["Ge", 0.9881, 0.4948, 0.9041], ["Ge", 0.909, 0.0002, 0.8927], ["O", 0.8531, 0.8349, 0.7466], ["Ge", 0.851, 0.4956, 0.633], ["O", 0.9839, 0.9565, 0.9626], ["O", 0.9269, 0.9438, 0.6169], ["O", 0.6071, 0.6914, 0.8733], ["Ge", 0.722, 0.4961, 0.9368], ["Ge", 0.4007, 0.9642, 0.8852], ["Ge", 0.9194, 0.8294, 0.938], ["O", 0.0924, 0.6044, 0.7153], ["O", 0.9886, 0.4897, 0.6179], ["O", 0.3732, 0.3349, 0.7155], ["O", 0.546, 0.536, 0.6206], ["O", 0.6668, 0.3638, 0.9604], ["O", 0.0197, 0.6859, 0.7683], ["O", 0.703, 0.8674, 0.8143], ["O", 0.581, 0.391, 0.6705], ["Ge", 0.7634, 0.9808, 0.6977], ["Ge", 0.1914, 0.2631, 0.7152], ["O", 0.2091, 0.8315, 0.9623], ["O", 0.8409, 0.1652, 0.9613], ["Ge", 0.3504, 0.49, 0.8411], ["O", 0.1732, 0.6727, 0.8194], ["O", 0.6852, 0.3758, 0.6203], ["O", 0.968, 0.3398, 0.9148], ["Ge", 0.3445, 0.1137, 0.7973], ["O", 0.8854, 0.5264, 0.8157], ["Ge", 0.59, 0.523, 0.8776], ["Ge", 0.6765, 0.7302, 0.7361], ["Ge", 0.0692, 0.5832, 0.6802], ["Ge", 0.5999, 0.6945, 0.6414], ["O", 0.1829, 0.7371, 0.66], ["O", 0.6417, 0.8312, 0.6167], ["O", 0.6199, 0.7985, 0.9611], ["O", 0.5051, 0.1884, 0.8152], ["O", 0.3773, 0.2405, 0.6185], ["O", 0.3089, 0.1266, 0.9632], ["Ge", 0.0083, 0.3355, 0.7561], ["Ge", 0.9893, 0.2411, 0.9408], ["O", 0.3783, 0.1361, 0.762], ["O", 0.3484, 0.0169, 0.9148], ["O", 0.068, 0.835, 0.7168], ["O", 0.5815, 0.6798, 0.7664], ["O", 0.1417, 0.3727, 0.7316], ["O", 0.3556, 0.3995, 0.6602], ["Ge", 0.4077, 0.022, 0.742], ["O", 0.6394, 0.3321, 0.7237], ["O", 0.8165, 0.6638, 0.9572], ["O", 0.2958, 0.8408, 0.7474], ["O", 0.5324, 0.127, 0.872], ["O", 0.7848, 0.0006, 0.8703], ["O", 0.641, 0.5848, 0.7156], ["O", 0.8529, 0.5247, 0.9134], ["O", 0.4975, 0.0078, 0.9631], ["Ge", 0.1862, 0.3608, 0.6554], ["O", 0.0413, 0.8695, 0.6636], ["O", 0.1192, 0.1018, 0.7324], ["O", 0.107, 0.2411, 0.6821], ["O", 0.3325, 0.695, 0.6199], ["O", 0.4344, 0.7988, 0.7899], ["O", 0.3314, 0.6156, 0.8606], ["O", 0.4505, 0.9172, 0.839], ["Ge", 0.5518, 0.4058, 0.7072], ["O", 0.3523, 0.0479, 0.6552], ["Ge", 0.1766, 0.6635, 0.9494], ["Ge", 0.4768, 0.6455, 0.9494], ["Ge", 0.1053, 0.2207, 0.8083], ["O", 0.4753, 0.8628, 0.8949], ["O", 0.728, 0.1351, 0.8273], ["Ge", 0.5634, 0.104, 0.8374], ["O", 0.9509, 0.7362, 0.8594], ["O", 0.7083, 0.955, 0.6631], ["O", 0.4159, 0.6081, 0.916], ["O", 0.434, 0.8651, 0.6757], ["O", 0.0821, 0.4789, 0.7786], ["O", 0.6351, 0.8386, 0.7164], ["O", 0.5992, 0.4943, 0.9135], ["O", 0.3243, 0.6583, 0.964], ["Ge", 0.1965, 0.9, 0.6485], ["Ge", 0.9878, 0.9341, 0.7231], ["O", 0.2353, 0.8836, 0.8687], ["Ge", 0.3266, 0.826, 0.8128], ["Ge", 0.4739, 0.3695, 0.642], ["O", 0.7506, 0.7259, 0.6583], ["O", 0.0498, 1.0, 0.8755], ["O", 0.0474, 0.8186, 0.9176]]}, "structure_after_r2scan": {"lattice_angstrom": [[9.567, 5.524, 0.0], [-9.567, 5.524, 0.0], [0.0, 0.0, 48.238]], "sites_fractional": [["Ga", 0.005, 0.501, 0.5806], ["Ga", 0.1722, 0.8398, 0.5796], ["Ga", 0.9972, 0.9955, 0.5821], ["Ga", 0.1668, 0.3333, 0.5847], ["Ga", 0.3366, 0.6731, 0.5829], ["Ga", 0.3404, 0.1743, 0.583], ["Ga", 0.5059, 0.5039, 0.5814], ["Ga", 0.6694, 0.8362, 0.5783], ["Ga", 0.5063, 0.0042, 0.5824], ["Ga", 0.671, 0.3379, 0.5817], ["Ga", 0.8424, 0.6691, 0.5796], ["Ga", 0.8383, 0.1706, 0.5813], ["N", 0.1705, 0.6707, 0.5684], ["N", 0.3428, 0.0089, 0.5688], ["N", 0.1671, 0.1661, 0.5705], ["N", 0.336, 0.5023, 0.5706], ["N", 0.501, 0.8358, 0.5676], ["N", 0.5063, 0.3398, 0.568], ["N", 0.6729, 0.6692, 0.5684], ["N", 0.8355, 0.0029, 0.5672], ["N", 0.671, 0.1723, 0.5685], ["N", 0.8374, 0.5015, 0.5675], ["N", 0.0031, 0.8353, 0.5667], ["N", 0.0052, 0.3346, 0.5682], ["Ga", 0.1673, 0.6671, 0.5279], ["Ga", 0.3358, 0.0023, 0.5282], ["Ga", 0.1667, 0.1668, 0.529], ["Ga", 0.3328, 0.5, 0.5289], ["Ga", 0.4991, 0.8338, 0.5276], ["Ga", 0.5012, 0.3339, 0.5278], ["Ga", 0.6676, 0.6667, 0.5275], ["Ga", 0.8343, 0.0011, 0.5274], ["Ga", 0.6671, 0.1674, 0.5281], ["Ga", 0.8335, 0.4996, 0.5274], ["Ga", 0.0002, 0.834, 0.5271], ["Ga", 0.0009, 0.3331, 0.528], ["N", 0.0, 0.5, 0.5145], ["N", 0.1667, 0.8333, 0.5145], ["N", 0.0, 0.0, 0.5145], ["N", 0.1667, 0.3333, 0.5145], ["N", 0.3333, 0.6667, 0.5145], ["N", 0.3333, 0.1667, 0.5145], ["N", 0.5, 0.5, 0.5145], ["N", 0.6667, 0.8333, 0.5145], ["N", 0.5, 0.0, 0.5145], ["N", 0.6667, 0.3333, 0.5145], ["N", 0.8333, 0.6667, 0.5145], ["N", 0.8333, 0.1667, 0.5145], ["Ga", 0.0, 0.5, 0.474], ["Ga", 0.1667, 0.8333, 0.474], ["Ga", 0.0, 0.0, 0.474], ["Ga", 0.1667, 0.3333, 0.474], ["Ga", 0.3333, 0.6667, 0.474], ["Ga", 0.3333, 0.1667, 0.474], ["Ga", 0.5, 0.5, 0.474], ["Ga", 0.6667, 0.8333, 0.474], ["Ga", 0.5, 0.0, 0.474], ["Ga", 0.6667, 0.3333, 0.474], ["Ga", 0.8333, 0.6667, 0.474], ["Ga", 0.8333, 0.1667, 0.474], ["N", 0.1667, 0.6667, 0.4607], ["N", 0.3333, 1.0, 0.4607], ["N", 0.1667, 0.1667, 0.4607], ["N", 0.3333, 0.5, 0.4607], ["N", 0.5, 0.8333, 0.4607], ["N", 0.5, 0.3333, 0.4607], ["N", 0.6667, 0.6667, 0.4607], ["N", 0.8333, 1.0, 0.4607], ["N", 0.6667, 0.1667, 0.4607], ["N", 0.8333, 0.5, 0.4607], ["N", 0.0, 0.8333, 0.4607], ["N", 1.0, 0.3333, 0.4607], ["Ga", 0.1667, 0.6667, 0.4201], ["Ga", 0.3333, 1.0, 0.4201], ["Ga", 0.1667, 0.1667, 0.4201], ["Ga", 0.3333, 0.5, 0.4201], ["Ga", 0.5, 0.8333, 0.4201], ["Ga", 0.5, 0.3333, 0.4201], ["Ga", 0.6667, 0.6667, 0.4201], ["Ga", 0.8333, 1.0, 0.4201], ["Ga", 0.6667, 0.1667, 0.4201], ["Ga", 0.8333, 0.5, 0.4201], ["Ga", 0.0, 0.8333, 0.4201], ["Ga", 1.0, 0.3333, 0.4201], ["N", 0.0, 0.5, 0.4069], ["N", 0.1667, 0.8333, 0.4069], ["N", 0.0, 0.0, 0.4069], ["N", 0.1667, 0.3333, 0.4069], ["N", 0.3333, 0.6667, 0.4069], ["N", 0.3333, 0.1667, 0.4069], ["N", 0.5, 0.5, 0.4069], ["N", 0.6667, 0.8333, 0.4069], ["N", 0.5, 0.0, 0.4069], ["N", 0.6667, 0.3333, 0.4069], ["N", 0.8333, 0.6667, 0.4069], ["N", 0.8333, 0.1667, 0.4069], ["Ga", 0.0, 0.5, 0.3663], ["Ga", 0.1667, 0.8333, 0.3663], ["Ga", 0.0, 0.0, 0.3663], ["Ga", 0.1667, 0.3333, 0.3663], ["Ga", 0.3333, 0.6667, 0.3663], ["Ga", 0.3333, 0.1667, 0.3663], ["Ga", 0.5, 0.5, 0.3663], ["Ga", 0.6667, 0.8333, 0.3663], ["Ga", 0.5, 0.0, 0.3663], ["Ga", 0.6667, 0.3333, 0.3663], ["Ga", 0.8333, 0.6667, 0.3663], ["Ga", 0.8333, 0.1667, 0.3663], ["N", 0.1667, 0.6667, 0.353], ["N", 0.3333, 1.0, 0.353], ["N", 0.1667, 0.1667, 0.353], ["N", 0.3333, 0.5, 0.353], ["N", 0.5, 0.8333, 0.353], ["N", 0.5, 0.3333, 0.353], ["N", 0.6667, 0.6667, 0.353], ["N", 0.8333, 1.0, 0.353], ["N", 0.6667, 0.1667, 0.353], ["N", 0.8333, 0.5, 0.353], ["N", 0.0, 0.8333, 0.353], ["N", 1.0, 0.3333, 0.353], ["H", 0.3333, 1.0, 0.3319], ["H", 0.1667, 0.1667, 0.3319], ["H", 0.3333, 0.5, 0.3319], ["H", 0.5, 0.8333, 0.3319], ["H", 0.6667, 0.6667, 0.3319], ["H", 0.6667, 0.1667, 0.3319], ["H", 0.8333, 0.5, 0.3319], ["H", 0.0, 0.8333, 0.3319], ["H", 1.0, 0.3333, 0.3319], ["Ga", 0.9983, 0.4988, 0.0015], ["Ga", 0.1689, 0.8325, 0.0024], ["Ga", 0.9957, 0.9936, 0.9997], ["Ga", 0.1597, 0.3299, 0.9981], ["Ga", 0.3317, 0.6647, 0.0039], ["Ga", 0.3283, 0.1631, 0.0005], ["Ga", 0.4949, 0.4957, 0.0011], ["Ga", 0.6612, 0.8291, 0.9986], ["Ga", 0.5011, 0.0001, 0.001], ["Ga", 0.6639, 0.3338, 0.9985], ["Ga", 0.8293, 0.6636, 0.9995], ["Ga", 0.8324, 0.1655, 0.9991], ["N", 0.1657, 0.6656, 0.0148], ["N", 0.3326, 0.9986, 0.0147], ["N", 0.1605, 0.1636, 0.0126], ["N", 0.3266, 0.4943, 0.0139], ["N", 0.4992, 0.8327, 0.0141], ["N", 0.4965, 0.3299, 0.0131], ["N", 0.6654, 0.6646, 0.0131], ["N", 0.8284, 0.9949, 0.0124], ["N", 0.6675, 0.1695, 0.0126], ["N", 0.8305, 0.4995, 0.0128], ["N", 0.9981, 0.8268, 0.013], ["N", 0.997, 0.3323, 0.0136], ["Ga", 0.1663, 0.6665, 0.0548], ["Ga", 0.3338, 0.0003, 0.0544], ["Ga", 0.1658, 0.1668, 0.0532], ["Ga", 0.3319, 0.4979, 0.054], ["Ga", 0.5011, 0.8342, 0.0542], ["Ga", 0.4999, 0.3327, 0.0535], ["Ga", 0.6669, 0.667, 0.0535], ["Ga", 0.8323, 0.9993, 0.0531], ["Ga", 0.6676, 0.168, 0.0532], ["Ga", 0.8325, 0.4999, 0.0535], ["Ga", 0.9993, 0.8323, 0.0538], ["Ga", 0.9999, 0.3328, 0.0536], ["N", 0.0, 0.5, 0.0671], ["N", 0.1667, 0.8333, 0.0671], ["N", 0.0, 0.0, 0.0671], ["N", 0.1667, 0.3333, 0.0671], ["N", 0.3333, 0.6667, 0.0671], ["N", 0.3333, 0.1667, 0.0671], ["N", 0.5, 0.5, 0.0671], ["N", 0.6667, 0.8333, 0.0671], ["N", 0.5, 0.0, 0.0671], ["N", 0.6667, 0.3333, 0.0671], ["N", 0.8333, 0.6667, 0.0671], ["N", 0.8333, 0.1667, 0.0671], ["Ga", 0.0, 0.5, 0.1077], ["Ga", 0.1667, 0.8333, 0.1077], ["Ga", 0.0, 0.0, 0.1077], ["Ga", 0.1667, 0.3333, 0.1077], ["Ga", 0.3333, 0.6667, 0.1077], ["Ga", 0.3333, 0.1667, 0.1077], ["Ga", 0.5, 0.5, 0.1077], ["Ga", 0.6667, 0.8333, 0.1077], ["Ga", 0.5, 0.0, 0.1077], ["Ga", 0.6667, 0.3333, 0.1077], ["Ga", 0.8333, 0.6667, 0.1077], ["Ga", 0.8333, 0.1667, 0.1077], ["N", 0.1667, 0.6667, 0.121], ["N", 0.3333, 1.0, 0.121], ["N", 0.1667, 0.1667, 0.121], ["N", 0.3333, 0.5, 0.121], ["N", 0.5, 0.8333, 0.121], ["N", 0.5, 0.3333, 0.121], ["N", 0.6667, 0.6667, 0.121], ["N", 0.8333, 1.0, 0.121], ["N", 0.6667, 0.1667, 0.121], ["N", 0.8333, 0.5, 0.121], ["N", 0.0, 0.8333, 0.121], ["N", 1.0, 0.3333, 0.121], ["Ga", 0.1667, 0.6667, 0.1615], ["Ga", 0.3333, 1.0, 0.1615], ["Ga", 0.1667, 0.1667, 0.1615], ["Ga", 0.3333, 0.5, 0.1615], ["Ga", 0.5, 0.8333, 0.1615], ["Ga", 0.5, 0.3333, 0.1615], ["Ga", 0.6667, 0.6667, 0.1615], ["Ga", 0.8333, 1.0, 0.1615], ["Ga", 0.6667, 0.1667, 0.1615], ["Ga", 0.8333, 0.5, 0.1615], ["Ga", 0.0, 0.8333, 0.1615], ["Ga", 1.0, 0.3333, 0.1615], ["N", 0.0, 0.5, 0.1748], ["N", 0.1667, 0.8333, 0.1748], ["N", 0.0, 0.0, 0.1748], ["N", 0.1667, 0.3333, 0.1748], ["N", 0.3333, 0.6667, 0.1748], ["N", 0.3333, 0.1667, 0.1748], ["N", 0.5, 0.5, 0.1748], ["N", 0.6667, 0.8333, 0.1748], ["N", 0.5, 0.0, 0.1748], ["N", 0.6667, 0.3333, 0.1748], ["N", 0.8333, 0.6667, 0.1748], ["N", 0.8333, 0.1667, 0.1748], ["Ga", 0.0, 0.5, 0.2154], ["Ga", 0.1667, 0.8333, 0.2154], ["Ga", 0.0, 0.0, 0.2154], ["Ga", 0.1667, 0.3333, 0.2154], ["Ga", 0.3333, 0.6667, 0.2154], ["Ga", 0.3333, 0.1667, 0.2154], ["Ga", 0.5, 0.5, 0.2154], ["Ga", 0.6667, 0.8333, 0.2154], ["Ga", 0.5, 0.0, 0.2154], ["Ga", 0.6667, 0.3333, 0.2154], ["Ga", 0.8333, 0.6667, 0.2154], ["Ga", 0.8333, 0.1667, 0.2154], ["N", 0.1667, 0.6667, 0.2286], ["N", 0.3333, 1.0, 0.2286], ["N", 0.1667, 0.1667, 0.2286], ["N", 0.3333, 0.5, 0.2286], ["N", 0.5, 0.8333, 0.2286], ["N", 0.5, 0.3333, 0.2286], ["N", 0.6667, 0.6667, 0.2286], ["N", 0.8333, 1.0, 0.2286], ["N", 0.6667, 0.1667, 0.2286], ["N", 0.8333, 0.5, 0.2286], ["N", 0.0, 0.8333, 0.2286], ["N", 1.0, 0.3333, 0.2286], ["H", 0.3333, 1.0, 0.2498], ["H", 0.1667, 0.1667, 0.2498], ["H", 0.3333, 0.5, 0.2498], ["H", 0.5, 0.8333, 0.2498], ["H", 0.6667, 0.6667, 0.2498], ["H", 0.6667, 0.1667, 0.2498], ["H", 0.8333, 0.5, 0.2498], ["H", 0.0, 0.8333, 0.2498], ["H", 1.0, 0.3333, 0.2498], ["O", 0.2527, 0.9268, 0.8033], ["O", 0.1536, 0.6337, 0.9139], ["O", 0.6933, 0.4793, 0.8586], ["Ge", 0.5415, 0.7297, 0.7983], ["Ge", 0.3527, 0.0096, 0.9502], ["Ge", 0.7845, 0.011, 0.8346], ["Ge", 0.0705, 0.8556, 0.8818], ["O", 0.477, 0.5015, 0.9637], ["O", 0.1317, 0.3245, 0.6219], ["O", 0.1854, 0.5219, 0.6682], ["Ge", 0.6797, 0.0085, 0.6324], ["Ge", 0.4573, 0.701, 0.8856], ["O", 0.8263, 0.1485, 0.619], ["Ge", 0.0279, 0.5817, 0.7961], ["O", 0.8933, 0.5092, 0.6688], ["O", 0.5304, 0.0061, 0.6205], ["O", 0.006, 0.2025, 0.7789], ["Ge", 0.9044, 0.8169, 0.6403], ["Ge", 0.7006, 0.2046, 0.7236], ["O", 0.8452, 0.3189, 0.7468], ["O", 0.3536, 0.039, 0.7096], ["O", 0.2347, 0.1797, 0.8068], ["O", 0.8147, 0.1344, 0.7134], ["O", 0.9622, 0.0842, 0.829], ["O", 0.414, 0.4076, 0.8644], ["Ge", 0.1114, 0.7371, 0.7388], ["O", 0.8095, 0.8407, 0.9133], ["O", 0.9656, 0.486, 0.8683], ["O", 0.9964, 0.1229, 0.9174], ["O", 0.6256, 0.1463, 0.6863], ["O", 0.8721, 0.662, 0.6194], ["O", 0.0197, 0.5379, 0.9641], ["Ge", 0.451, 0.0281, 0.6824], ["O", 0.897, 0.9463, 0.6942], ["Ge", 0.8724, 0.5553, 0.8516], ["Ge", 0.3415, 0.7094, 0.6558], ["O", 0.1381, 0.3275, 0.9605], ["O", 0.1762, 0.3692, 0.8288], ["O", 0.4636, 0.5709, 0.816], ["O", 0.4679, 0.6616, 0.6647], ["O", 0.5737, 0.06, 0.7438], ["O", 0.1589, 0.8889, 0.6146], ["Ge", 0.9844, 0.4918, 0.9042], ["Ge", 0.903, 0.9954, 0.893], ["O", 0.8447, 0.829, 0.7469], ["Ge", 0.8488, 0.4936, 0.6331], ["O", 0.9815, 0.9539, 0.963], ["O", 0.9248, 0.9429, 0.6173], ["O", 0.6022, 0.6872, 0.8738], ["Ge", 0.719, 0.494, 0.937], ["Ge", 0.3948, 0.9591, 0.8854], ["Ge", 0.9165, 0.827, 0.9382], ["O", 0.0866, 0.5998, 0.7155], ["O", 0.9867, 0.488, 0.6181], ["O", 0.3657, 0.3284, 0.7165], ["O", 0.543, 0.533, 0.6213], ["O", 0.6643, 0.3627, 0.9608], ["O", 0.0116, 0.6789, 0.7687], ["O", 0.6933, 0.8573, 0.8151], ["O", 0.5745, 0.3848, 0.6714], ["Ge", 0.7539, 0.9728, 0.6983], ["Ge", 0.184, 0.2577, 0.7157], ["O", 0.208, 0.8295, 0.9627], ["O", 0.8386, 0.1637, 0.9617], ["Ge", 0.3417, 0.4827, 0.8422], ["O", 0.1646, 0.6666, 0.8202], ["O", 0.683, 0.3737, 0.6205], ["O", 0.9639, 0.3365, 0.9148], ["Ge", 0.3361, 0.1074, 0.7984], ["O", 0.8777, 0.5202, 0.8162], ["Ge", 0.5839, 0.5182, 0.8781], ["Ge", 0.6677, 0.7227, 0.7367], ["Ge", 0.0655, 0.5801, 0.6803], ["Ge", 0.5968, 0.6924, 0.6418], ["O", 0.1793, 0.7344, 0.6604], ["O", 0.639, 0.8291, 0.6171], ["O", 0.6187, 0.7965, 0.9613], ["O", 0.4976, 0.1819, 0.8159], ["O", 0.3744, 0.2371, 0.6189], ["O", 0.3085, 0.1258, 0.9636], ["Ge", 0.0019, 0.3296, 0.7571], ["Ge", 0.9857, 0.2379, 0.9408], ["O", 0.3688, 0.1289, 0.7631], ["O", 0.3453, 0.0142, 0.915], ["O", 0.0598, 0.829, 0.7173], ["O", 0.5732, 0.6718, 0.7671], ["O", 0.1347, 0.3666, 0.7325], ["O", 0.3516, 0.3949, 0.6607], ["Ge", 0.3988, 0.0156, 0.743], ["O", 0.631, 0.3241, 0.7248], ["O", 0.8142, 0.6614, 0.9575], ["O", 0.287, 0.8344, 0.7483], ["O", 0.5277, 0.1216, 0.8724], ["O", 0.7768, 0.9938, 0.8709], ["O", 0.6331, 0.5764, 0.7166], ["O", 0.8499, 0.5223, 0.9137], ["O", 0.4954, 0.0061, 0.9633], ["Ge", 0.1824, 0.3568, 0.6558], ["O", 0.0379, 0.8672, 0.664], ["O", 0.1105, 0.0956, 0.7326], ["O", 0.1015, 0.2368, 0.6824], ["O", 0.331, 0.6941, 0.6201], ["O", 0.4257, 0.7907, 0.7906], ["O", 0.3238, 0.6097, 0.8614], ["O", 0.4438, 0.9105, 0.8397], ["Ge", 0.5439, 0.3977, 0.7082], ["O", 0.3485, 0.0461, 0.6563], ["Ge", 0.1745, 0.6616, 0.9493], ["Ge", 0.4752, 0.6438, 0.9495], ["Ge", 0.0968, 0.2137, 0.8095], ["O", 0.4696, 0.8581, 0.8954], ["O", 0.7208, 0.1269, 0.8277], ["Ge", 0.5568, 0.0972, 0.8378], ["O", 0.9435, 0.7307, 0.8599], ["O", 0.7018, 0.9503, 0.6635], ["O", 0.4119, 0.6051, 0.9163], ["O", 0.4278, 0.8604, 0.6767], ["O", 0.076, 0.4735, 0.7795], ["O", 0.6252, 0.8292, 0.7167], ["O", 0.5954, 0.492, 0.9139], ["O", 0.3229, 0.6577, 0.9641], ["Ge", 0.1936, 0.898, 0.649], ["Ge", 0.9792, 0.9278, 0.7233], ["O", 0.2293, 0.879, 0.8691], ["Ge", 0.319, 0.8191, 0.8136], ["Ge", 0.4704, 0.3654, 0.6426], ["O", 0.7479, 0.7241, 0.6586], ["O", 0.0436, 0.9956, 0.8758], ["O", 0.044, 0.8159, 0.9179]]}, "definitions": "The barrier for holes is the channel's valence edge less the insulator's, and that for electrons is the insulator's conduction edge less the channel's. By our own rule, the glass's valence edge passes over one filled level for every 20 anions, which in oxides usually puts it 0.2 to 0.7 eV under the highest, and with nitrogen can put it further. Its conduction edge passes over up to as many empty levels that are spread over fewer than ten atoms.", "run_times": ["r²SCAN and HSE06 on the channel's crystal (4 atoms): 11 s on 16 vCPUs (Intel Xeon).", "melt, quench and vibrations of the glass with PET-MAD, 6 runs (114 atoms): 2,234 to 2,953 s each on 4 vCPUs (AMD EPYC).", "r²SCAN relaxation of the glass in the DFT code, 6 runs (114 atoms): 148 to 634 s each on 16 vCPUs (AMD EPYC, Intel Xeon).", "levels of the glass in the DFT code, once with HSE06 and twice with dielectric-dependent PBE0, 6 runs (114 atoms): 408 to 4,064 s each on 16 vCPUs (AMD EPYC, Intel Xeon).", "melt and quench of the insulator on the channel with PET-MAD, 10 runs (297 atoms): 1,083 to 3,598 s each on 16 vCPUs (AMD EPYC).", "r²SCAN relaxation of the stack in the DFT code, 10 runs (387 atoms): 411 to 898 s each on 16 vCPUs (AMD EPYC, Intel Xeon)."]}